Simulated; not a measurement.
{"formula": "ScGaO3", "space_group": "P6_3/mmc", "property": "band gap under pressure", "method": {"name": "r²SCAN, from cells of slightly less and more volume with the shape and atoms relaxed, at 0 K", "program": "dft", "known_error": "In our tests of r²SCAN on nine mostly stiff crystals without moments, the gap's dE/d ln V was on average 1.0 eV from the measured one and its dE/dP 7 meV per GPa, though a soft crystal's error per GPa can be many times that."}, "notes": ["The remaining notes are on the crystal's structure and ground state.", "The gap in r²SCAN is typically 20 to 30% too narrow, by our tests."], "caution": "The crystal's structure or ground state is in some doubt; see the notes after the results.", "values": {"gap_slope_with_pressure_meV_per_GPa": 35.4, "gap_slope_with_log_volume_eV": -7.21, "least_direct_gap_slope_with_log_volume_eV": -7.78, "hydrostatic_bulk_modulus_GPa": 203}, "structure": {"cell": {"a": 3.286, "c": 11.755}, "sites": [["Sc", "2a", 0, 0, 0], ["Ga", "2c", "1/3", "2/3", 0.25], ["O", "2b", 0, 0, 0.25], ["O", "4f", "1/3", "2/3", 0.0841]], "relaxed_in": "r²SCAN", "starting_structure": "a calculated one from the Alexandria database"}, "ground_state": {"method": "r²SCAN", "program": "dft", "energy_above_hull_meV_per_atom": 14, "band_gap_eV": 3.55, "magnetic_order": "none"}, "notes_on_the_results": {"notes": ["With 2% less and more volume (steps of 0.02 in ln V), and the shape and atoms relaxed, the pressure changes by +4.24 and −3.89 GPa, which is a bulk modulus of 203 GPa. Each 1% of volume changes a by 0.31% and c by 0.38%.", "The r²SCAN gap changes by +144 meV when squeezed and by −144 meV when stretched, so dE/d ln V is −7.21 eV and dE/dP is 35.4 meV per GPa.", "The least direct gap changes by +156 meV when squeezed and by −155 meV when stretched, so its dE/d ln V is −7.78 eV and its dE/dP is 38.3 meV per GPa.", "The remaining notes are on the crystal's structure and ground state.", "The crystal lies 14 meV per atom above another structure of this formula, one from the Materials Project in space group P6_3cm."]}, "run_times": {"this_property": ["r²SCAN relaxation in a fixed cell, 5 runs (10 atoms, 484 k-points): from 8 s (1 step) to 18 s (3 steps) on 4 vCPUs (AMD EPYC), summing to 65 s.", "r²SCAN single point with band energies, 3 runs (10 atoms, 98 k-points, bands at 46 k-points): 7 to 9 s each on 4 vCPUs (AMD EPYC), summing to 24 s.", "Together these used 5.9 vCPU-minutes."]}}